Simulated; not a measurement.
{"formula": "Y2Al3Sn4", "space_group": "Cmce", "property": "optical response and colour of a metal", "method": {"name": "r²SCAN", "program": "dft", "known_error": "In our tests on 21 metals, its reflectance near 633 nm missed the measured one by 4 percentage points in the median, but by 19 to 28 in copper, TiN and AuAl₂, and in an earlier test by 38 in VN."}, "notes": ["The spectrum is that of independent particles, without local fields or spin–orbit coupling. The free electrons' damping isn't calculated, but taken as 0.1 eV. The transitions between bands are smeared by 0.1 eV, and their lifetimes, which would smooth peaks and dips, are left out.", "A reflectance is a flat surface's at normal incidence, and the colour is that of its mirror reflection in daylight. They and ε are means over polarisations. The film is free-standing and has that mean ε, and the sunlight is AM1.5G. The sphere is far smaller than the wavelength, and a value for a range is a mean over photon energy.", "The lowest plasmon is taken as the first energy at which ε₁ rises through zero with an ε₂ under 2, or under 5 if that zero is sharp. The strongest peak of energy loss can lie far higher. Over 8 eV ε₁ often grazes zero, so the plasmon can be many eV wide, and another zero could have counted. Its energy hasn't been tested against measurement."], "values": {"unscreened_plasma_energy_of_free_electrons_eV": 3.77, "least_unscreened_plasma_energy_over_polarisations_eV": 1.68, "polarisation_of_plasmon_and_onset": "along a", "lowest_plasmon_eV": 13.9, "interband_onset_eV": null, "reflectance_percent": {"450 nm": 66, "550 nm": 65, "633 nm": 65, "650 nm": 66}, "permittivity_at_633_nm": {"ε1": -6.2, "ε2": 34}, "interband_ε2": {"0.5 eV": 72, "0.75 eV": 62, "1 eV": 58, "1.25 eV": 53, "1.5 eV": 42, "2 eV": 33, "3 eV": 20, "5 eV": 6.0}, "plasmonic_quality_−ε1/ε2_at_633_nm": 0.19, "colour_CIELAB": {"L*": 85, "a*": 0, "b*": 0, "C*": 0}, "sunlight_absorbed_by_an_opaque_piece_percent": 33, "daylight_through_a_10_nm_film_percent": 13, "width_of_hyperbolic_range_eV": 0.0, "absorption_of_a_small_sphere_in_water_um2_per_um3": {"400 to 700 nm": 9.4, "700 to 1350 nm": 2.9}, "mean_interband_ε2_from_800_to_2500_nm": 57}, "structure": {"cell": {"a": 6.344, "b": 15.449, "c": 8.605}, "sites": [["Y", "8f", 0, 0.1181, 0.4237], ["Al", "4a", 0, 0, 0], ["Al", "8e", 0.25, 0.2802, 0.25], ["Sn", "8e", 0.25, 0.4566, 0.25], ["Sn", "8f", 0, 0.1836, 0.0513]], "relaxed_in": "r²SCAN", "starting_structure": "a guess, made by putting other elements into a known structure and scaling its cell"}, "ground_state": {"method": "r²SCAN", "program": "dft", "energy_above_hull_meV_per_atom": 127, "magnetic_order": "none"}, "notes_on_the_results": {"notes": ["The free electrons' plasma energy is 3.77 eV (4.8 along a, 1.7 along b and 4.1 along c). The plasmon is given for light polarised along a, where the crystal conducts best. With the transitions between bands, the lowest plasmon lies at 13.90 eV, where that polarisation's ε₁ rises through zero and ε₂, with the free electrons' part, is 0.14.", "For light polarised along a, the ε₂ of the transitions between bands is already over 1 at 0.3 eV, the lowest energy that is looked at, so no onset is given. A clear window, in which it stays under 1 just above the plasmon, is looked for only where the plasmon lies under 5 eV.", "At 633 nm, by axis, ε is −5.6 + 28i along a, 0.23 + 41i along b and −13 + 31i along c. Depending on the polarisation, it reflects 63% along a, 64% along b and 69% along c, a contrast of 6 points.", "The absorption of a small sphere of it in water has no strong, clear peak between 0.5 and 5 eV, but rises to 64 μm² per μm³ by 5 eV. The sphere's plasmon needs ε₁ near −3.5 and a small ε₂.", "From 0.3 eV, the lowest energy that is looked at, to 1.96 eV, ε₁ is negative for one polarisation and positive for another. But to count as hyperbolic it has to be larger in size than ε₂ in both, and no such range is 0.05 eV wide. Within that stretch it comes nearest at 0.49 eV, where ε is −61 + 100i along a, 31 + 50i along b and −31 + 106i along c."]}, "run_times": {"this_property": ["r²SCAN single point with independent-particle optics (18 atoms, 160 k-points, 80-point k-mesh for the optics, 227 bands, k·p interpolation between the k-points): 71 s on 16 vCPUs (AMD EPYC)."]}}